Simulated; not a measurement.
{"formula": "La2Fe2Si2N", "space_group": "C2/m", "property": "relaxed structure and formation energy", "method": {"name": "r²SCAN", "program": "dft", "known_error": "On magnetic metals in our tests, it missed measured formation enthalpies by 0.08 eV per atom and volumes by 2% on average. Its competing phases and elements may have used any of our builds. Put on one zero, their energies agreed within 0.13 meV per atom in nine of ten, but about one magnetic run in fifty ended in another state."}, "notes": ["A learned potential took the relaxation's first steps, and DFT finished it. No distortion of lower symmetry was looked for, except any that an order of spins or orbitals brings, so the crystal may be unstable against one.", "The hull is built from a list of measured and predicted phases of these elements, in the same method. Most of those were relaxed by a learned potential and then loosely by DFT, which in a few left the potential's cell as it was.", "In our tests the cohesive energies of 22 transition metals missed by 0.4 eV per atom on average, and a compound carries its elements' errors in proportion.", "The states at the Fermi level are averaged over about 0.1 eV.", "Our list of phases has no other structure of this formula, so none was compared.", "r²SCAN can give a metal moments that are too large, or that the real one lacks, and can choose the wrong order."], "caution": "Some of these results are doubtful; see the notes after them.", "structure": {"cell": {"a": 11.2, "b": 3.996, "c": 7.112, "beta": 126.93}, "sites": [["La", "4i", 0.4461, 0, 0.7051], ["Fe", "4i", 0.1885, 0, 0.0807], ["Si", "4i", 0.1819, 0, 0.7401], ["N", "2a", 0, 0, 0]], "relaxed_in": "r²SCAN", "before_relaxation": {"source": "a calculated one, made by putting other elements into a structure from the Materials Project or the Crystallography Open Database and relaxing it with the learned potential PET-OMat", "space_group": "C2/m", "cell": {"a": 10.982, "b": 3.949, "c": 7.052, "beta": 127.06}, "sites": [["La", "4i", 0.4445, 0, 0.7025], ["Fe", "4i", 0.1872, 0, 0.0747], ["Si", "4i", 0.1843, 0, 0.7451], ["N", "2a", 0, 0, 0]]}}, "values": {"formation_energy_eV_per_atom": -0.753, "energy_above_hull_meV_per_atom": 73, "cohesive_energy_eV_per_atom": 5.23, "band_gap_eV": 0.0, "states_at_fermi_level_per_eV_per_atom": 0.38, "unenhanced_sommerfeld_coefficient_mJ_per_K2_per_mol_of_atoms": 0.89, "density_g_per_cm3": 6.0, "volume_Å3_per_atom": 18.18, "magnetic_order": "antiferromagnetic", "kind_of_order_is_decided_in_this_method": true, "net_moment_μB_per_formula_unit": 0.0, "dimensions_of_bonding": 3, "is_polar": false, "nearest_neighbours_Å": {"Fe–N": 1.82, "Fe–Si": 2.35, "La–N": 2.69}, "neighbours": {"La": "2 N at 2.69 Å (96° apart), 6 Si at 3.11 to 3.63 Å, 6 Fe at 3.13 to 3.56 Å and 2 La at 3.60 and 3.77 Å", "Fe": "1 N at 1.82 Å, 3 Si (2 at 2.35 and 1 at 2.38 Å), 2 Fe at 3.02 Å and 5 La (2 at 3.13, 2 at 3.37 and 1 at 3.40 Å)", "Si": "3 Fe (2 at 2.35 and 1 at 2.38 Å) and 5 La (1 at 3.11, 2 at 3.20 and 2 at 3.26 Å) [1 more La at 3.63 Å]", "N": "2 Fe at 1.82 Å (180° apart) and 4 La at 2.69 Å [NFe₂La₄ octahedron, angles 84 to 96°]"}, "shortest_distances_of_other_pairs_Å": {"Si–Si": 3.4}, "lowest_mixture_of_other_formulas": [{"formula": "LaFe3Si2", "space_group": "P6_3/mmc", "share_of_atoms": 0.457, "formation_energy_eV_per_atom": -0.456, "structure_is_from": "Alexandria"}, {"formula": "La3Fe2Si2N3", "space_group": "I4/mmm", "share_of_atoms": 0.286, "formation_energy_eV_per_atom": -1.13, "structure_is_from": "OQMD"}, {"formula": "La10Si8N3", "space_group": "P-62m", "share_of_atoms": 0.2, "formation_energy_eV_per_atom": -1.039, "structure_is_by_analogy": true}, {"formula": "LaN", "space_group": "I4mm", "share_of_atoms": 0.057, "formation_energy_eV_per_atom": -1.531, "structure_is_from": "our own calculations"}], "energy_above_that_mixture_meV_per_atom": 73}, "notes_on_the_results": {"notes": ["The formation energy is relative to double hcp La, ferromagnetic bcc Fe, diamond Si and N₂ molecules.", "The LaN in the mixture lies 12 meV per atom below a measured form, which is in space group Fm-3m (COD 1537959).", "In its magnetic order, a distortion strains the crystal by up to 0.3% and shifts atoms by up to 0.03 Å, which is averaged out in the structure that is given."]}, "run_times": {"relaxation_and_ground_state": ["r²SCAN single point, 28 runs: from 7 s (7 atoms, 72 k-points, spin-polarised) to 1.7 min (28 atoms, 120 k-points, spin-polarised, light settings) on 4 vCPUs, summing to 17 min.", "r²SCAN single point, 7 runs (spin-polarised): from 9 s (14 atoms, 180 k-points, light settings) to 28 s (14 atoms, 432 k-points) on 16 vCPUs, summing to 1.9 min.", "r²SCAN single point, 2 runs (14 atoms, spin-polarised): 4 s (180 k-points, light settings) and 5 s (432 k-points) on one H100 GPU.", "r²SCAN relaxation, 3 runs (spin-polarised): from 5 s (7 atoms, 360 k-points, 7 steps) to 5 s (14 atoms, 168 k-points, 8 steps) on one H100 GPU, summing to 15 s.", "r²SCAN relaxation, 5 runs (spin-polarised): from 11 s (7 atoms, 288 k-points, 6 steps) to 35 s (14 atoms, 180 k-points, 8 steps) on 16 vCPUs (AMD EPYC), summing to 1.9 min.", "r²SCAN single point with band energies (14 atoms, 432 k-points, bands at 469 k-points, spin-polarised): 6 s on one H100 GPU.", "Together these used 2.2 vCPU-hours and 30 s of an H100."]}}